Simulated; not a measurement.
{"formula": "La2MgAg3", "space_group": "P-3m1", "property": "plasma frequency and Fermi velocity", "method": {"name": "r²SCAN", "program": "The DFT code and BoltzTraP2 26.3.1", "known_error": "In our tests on 28 metals, its plasma frequencies missed the measured ones by 13% in the median and were mostly too high, most of all in the magnets Fe and FeSn, at 1.7 and 2.6 times the measured."}, "notes": ["BoltzTraP2 interpolated the bands from 1429 irreducible k-points. The sums over the Fermi surface are at 300 K, without spin–orbit coupling. The plasma frequency is Drude's, unscreened. All electrons are taken to have one mean free path λ, which isn't calculated. Correlations that make electrons heavier are left out."], "values": {"plasma_frequency_eV": 2.73, "rms_fermi_velocity_1e5_m_per_s": 3.09, "resistivity_times_mean_free_path_1e-16_ohm_m2": 21.7, "lowest_plasma_frequency_eV": 2.41, "highest_plasma_frequency_eV": 3.27, "resistivity_times_mean_free_path_along_best_axis_1e-16_ohm_m2": 16.7, "resistivity_times_mean_free_path_along_worst_axis_1e-16_ohm_m2": 25.7}, "structure": {"cell": {"a": 5.236, "c": 12.664}, "sites": [["La", "1a", 0, 0, 0], ["La", "1b", 0, 0, 0.5], ["La", "2d", "1/3", "2/3", 0.1814], ["Mg", "2d", "1/3", "2/3", 0.6611], ["Ag", "2c", 0, 0, 0.2526], ["Ag", "2d", "1/3", "2/3", 0.4304], ["Ag", "2d", "1/3", "2/3", 0.8948]], "relaxed_in": "r²SCAN", "starting_structure": "a calculated one from the Alexandria database"}, "ground_state": {"method": "r²SCAN", "program": "dft", "energy_above_hull_meV_per_atom": 42, "magnetic_order": "none"}, "notes_on_the_results": {"notes": ["The plasma frequency is 2.41 eV in the ab plane and 3.27 along c, with a root mean square of 2.73. On their own k-mesh, these sums have 0.75 states per eV and atom at the Fermi level.", "The resistivity times λ is 25.7 × 10⁻¹⁶ Ω m² in the ab plane and 16.7 along c, with a harmonic mean of 21.7."]}, "run_times": {"this_property": ["r²SCAN single point with band energies, 10 runs (12 atoms, 243 k-points): from 11 s (bands at 31 k-points) to 44 s (bands at 715 k-points) on 16 vCPUs (AMD EPYC), summing to 4.8 min.", "BoltzTraP2, band interpolation and Boltzmann transport, 5 runs (12 atoms): from 2 s (6 bands, 31 irreducible k-points) to 12 s (7 bands, 1,429 irreducible k-points) on 4 vCPUs (Intel Xeon), summing to 23 s.", "Together these used 78 vCPU-minutes."]}}